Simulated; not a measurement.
{"formula": "Ni9Sn2S2", "space_group": "I-4m2", "property": "orbital make-up of the electronic states", "method": {"name": "r²SCAN, with Löwdin's projections of the states", "program": "our DFT code", "known_error": "In our tests on 61 crystals, our DFT code and VASP agreed within 0.05 eV on a centre and 1 point on a share nine times in ten, but another choice of orbitals often changes a share by 10 to 60% of itself, and typically moves a centre by 0.1 eV, or by 0.3 for an early metal's d and 0.7 for a metal's p."}, "notes": ["Our DFT code projects the states on free atoms' orbitals, made orthogonal by Löwdin's method, and our own script averages over energy, so counts and shares are approximate.", "A shell's centre is the mean energy of the middle 80% of its filled states, over all its element's atoms, and its marks are the means around their 10% and 90% points. Its count includes its share of the bonds, so a formally empty shell has one too.", "Energies are from the Fermi level, and states are counted down to −12 eV, or −17 for Sn 5s, Sn 5p and S 3p. A shell may have gaps between its marks, so its centre is a mean and needn't be a level. Weight in a distant band can pull a mark far out, and the centre too.", "Densities of states are of both spins, and are converged to about 5%, except beside narrow peaks and in dips. Those at the Fermi level are averaged over about 0.1 eV, so beside a steep edge they take in its tail.", "The rest of the states lies in shells that aren't named, such as most elements' outer s, or in no orbital, as between the atoms. Most metals' empty p shells aren't projected on, so their neighbours' counts and shares take in part of that weight.", "These states are calculated without spin–orbit coupling, which would split Sn 5p."], "values": {"filled_shells": {"Ni 3d": {"electrons_per_atom": 8.9, "centre_eV": -2.01, "lower_mark_eV": -3.9, "upper_mark_eV": -0.8}, "Sn 5s": {"electrons_per_atom": 1.4, "centre_eV": -8.84, "lower_mark_eV": -10.8, "upper_mark_eV": -3.5}, "Sn 5p": {"electrons_per_atom": 3.0, "centre_eV": -4.68, "lower_mark_eV": -7.4, "upper_mark_eV": -2.2}, "S 3p": {"electrons_per_atom": 4.6, "centre_eV": -6.01, "lower_mark_eV": -7.5, "upper_mark_eV": -2.2}}, "states_at_the_fermi_level_per_eV_per_atom": 0.53, "mean_states_per_eV_per_atom_in_ranges_from_the_fermi_level": {"−1.5 to 0 eV": 1.61, "−0.3 to 0 eV": 0.61, "0 to 0.3 eV": 0.55, "0 to 1.5 eV": 0.46}, "shares_at_the_fermi_level_percent": {"Ni 3d": 76, "S 3p": 13, "Sn 5p": 5, "Sn 5s": 1, "the rest": 5}, "states_at_the_fermi_level_per_eV_per_atom_of_its_element": {"Ni 3d": 0.59, "Sn 5s": 0.029, "Sn 5p": 0.17, "S 3p": 0.46}}, "structure": {"cell": {"a": 3.677, "c": 24.829}, "sites": [["Ni", "2a", 0, 0, 0], ["Ni", "4e", 0, 0, 0.1007], ["Ni", "4e", 0, 0, 0.25], ["Ni", "4e", 0, 0, 0.4009], ["Ni", "4f", 0, 0.5, 0.1774], ["Sn", "4f", 0, 0.5, 0.6747], ["S", "4f", 0, 0.5, 0.0501]], "relaxed_in": "r²SCAN", "starting_structure": "a calculated one from the Materials Project"}, "ground_state": {"method": "r²SCAN", "program": "our DFT code", "energy_above_hull_meV_per_atom": 8, "magnetic_order": "none"}, "notes_on_the_results": {"notes": ["Within 1.5 eV of the Fermi level the density of states, per eV and atom and averaged over about 0.1 eV, is highest (3.59) at −1.35 eV. It stays above half of that from −1.88 to −0.98 eV, which reaches beyond those 1.5 eV. Within 1.5 eV of the Fermi level it is lowest (0.24) at +1.05 eV."]}, "run_times": {"this_property": ["Our DFT code, r²SCAN single point with density of states (13 atoms, 10×10×10 k-mesh, 18×18×18 k-mesh for the density of states): 1.9 min on 16 vCPUs (AMD EPYC)."]}}